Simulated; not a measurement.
{"material": "ScGa₂ on AlGaN₂(10-10)", "family": "contacts to nitride semiconductors", "design": {"semiconductor": "AlGaN2", "face": "(10-10)", "contact": "ScGa2"}, "name": "ScGa₂ on AlGaN₂(10-10)", "semiconductor": "AlGaN2", "semiconductor_face": "(10-10)", "contact": "ScGa2", "contact_structure": "relaxed from COD 1523235", "contact_space_group": "Imma", "spin": "none, so any magnetic order is left out", "terminating_element": null, "segregated_element": null, "method": "Periodic cells of alternating semiconductor and contact, each with two interfaces and its own orientation of the contact, which takes the strain. The learned potential PET-MAD chose each cell's endings and arrangement. Our DFT code then relaxed all but the semiconductor's middle in r²SCAN (PAW, 480 eV). A barrier joins r²SCAN's Fermi level to the bulk's HSE06 band edges through the electrostatic potential in that middle, with spin–orbit coupling in the valence edge. It is the named face's, and the interface energy is the mean of that face's and the opposite one's. The interface energy is against the bulk semiconductor and the strained contact, whose strain energy is the learned potential's, at the chemical potentials given, which are in the middle of any range that is left free, and against the pure element for any added atoms. That with no reservoir has each cell at the potentials that favour it least, of those that the two crystals allow with the difference between the two mixed elements held as given. A relaxation has settled once its forces are under 0.12 eV/Å and the next step promises under 0.03 eV, or once they are under 0.35 eV/Å and two steps have gained under 0.03 eV.", "check_against_measurements": {"summary": "This method failed its comparison with measurements on such contacts. Against published electron barriers of 13 contacts on GaN and AlN, it was 1.16 eV off (root mean square), though studies of n-type and p-type layers differ by more than that among themselves. Within one study, the difference between two contacts was 1.00 eV off, which is worse than the 0.42 eV of predicting none. AlGaN₂, BN, most compounds and interface energies are unchecked. That comparison came before the search was made to favour stoichiometric faces, and a rerun of most of its cases was still worse than predicting none. The calculated gaps of GaN and AlN are 3.15 and 5.61 eV, against a measured 3.43 (Liu et al., MRS Proceedings) and 6.02 (Physical Review B 82, 075208, 2010). So these values are this method's, and aren't known to be a real contact's.", "properties": {}}, "notes": ["this face is nonpolar, but the ordered crystal's two sides differ, so the barrier is one side's, and is rough, as the potential's slope in the semiconductor's middle is followed in a straight line to the face", "every interface is clean and at 0 K; the search lets the outer 3 to 4 Å of each crystal mix, which for a reactive metal can take up most or all of the contact, as that may be only 11 Å thick", "the search is short and can miss the lowest arrangement, and the barriers have no image lowering or band bending", "the k-mesh is shifted to leave out the zone's centre, so states at a band's very edge aren't sampled; a negative barrier means that the Fermi level lies in the band, and its size is rough", "VASP supplied the band edges' small steps from the k-mesh to the true extrema, and the spin–orbit shift", "the two mixed elements' chemical potentials differ as the energies of formation of AlN and GaN do, or as nearly as the contact allows", "in choosing the cells, any more or less N than a stoichiometric face has was priced at whichever end of the semiconductor's range of chemical potentials favours it least", "AlGaN₂ is an ordered crystal, which stands for the alloy with equal parts"], "caution": "Some of these results are doubtful; see the notes after them.", "electron_barrier_eV": 1.8, "hole_barrier_eV": 2.39, "hse06_band_gap_eV": 4.18, "interface_energy_J_per_m2": 0.7, "interface_energy_with_no_reservoir_J_per_m2": 1.14, "values_are": "means over the cells", "cells_without_a_result": 0, "barrier_standard_error_eV": 0.19, "barrier_standard_error_is": "from the 0.27 eV by which such a contact's cells usually scatter", "chemical_potentials_against_the_elements_eV": {"Al": -2.44, "Ga": -0.48, "N": -0.81, "Sc": -0.96}, "cells": [{"contact_face": "(011)", "contact_strains_percent": [2.6, -0.7], "area_angstrom2": 64.1, "formula": "Al36Ga77N76Sc23", "electron_barrier_eV": 1.92, "hole_barrier_eV": 2.27, "interface_energy_J_per_m2": 0.64, "rough_electron_barrier_at_the_opposite_face_eV": 1.84, "k_mesh": [4, 4, 1], "largest_force_eV_per_angstrom": 0.066, "relaxation_settled": true, "thickest_mixed_layer_angstrom": 1.9, "contact_atoms": 60, "contact_atoms_over_3.6_angstrom_from_the_semiconductors": 41, "structure_from_the_learned_potential": {"lattice_angstrom": [[6.291, 5.098, 0.0], [-6.291, 5.098, 0.0], [-0.811, 2.505, 43.65]], "species": ["Ga", "Ga", "Ga", "Sc", "Sc", "Ga", "Sc", "Ga", "Ga", "Ga", "Ga", "Ga", "Ga", "Sc", "Sc", "Sc", "Sc", "Sc", "N", "N", "Ga", "Ga", "N", "Ga", "N", "N", "Al", "N", "Al", "Al", "N", "N", "Al", "N", "N", "Ga", "N", "N", "Ga", "Ga", "Ga", "Al", "N", "Al", "N", "Al", "N", "Al", "N", "N", "N", "N", "N", "Ga", "Ga", "Ga", "Ga", "Al", "N", "Al", "N", "Al", "N", "Al", "N", "Ga", "N", "Ga", "N", "Ga", "N", "Ga", "N", "Al", "N", "Al", "N", "Al", "N", "Al", "N", "Ga", "N", "Ga", "N", "Ga", "N", "Ga", "N", "Al", "N", "Al", "N", "Al", "N", "Al", "N", "Ga", "N", "Ga", "N", "Ga", "N", "Ga", "N", "Al", "N", "Al", "N", "Al", "N", "Al", "N", "Ga", "N", "Ga", "N", "Ga", "N", "Ga", "N", "Al", "N", "Al", "N", "Al", "N", "Al", "N", "Ga", "N", "Ga", "N", "Ga", "N", "Ga", "N", "Al", "Al", "Al", "Al", "N", "N", "N", "N", "N", "Ga", "N", "N", "N", "Ga", "Ga", "Ga", "Al", "Al", "N", "Al", "Al", "N", "N", "N", "N", "N", "N", "N", "Ga", "Ga", "Ga", "Ga", "Sc", "Sc", "Sc", "Ga", "Ga", "Ga", "Ga", "Ga", "Ga", "Ga", "Ga", "Ga", "Ga", "Sc", "Sc", "Sc", "Sc", "Sc", "Sc", "Ga", "Ga", "Ga", "Ga", "Ga", "Ga", "Ga", "Ga", "Ga", "Ga", "Ga", "Ga", "Sc", "Sc", "Sc", "Sc", "Sc", "Sc", "Ga", "Ga", "Ga", "Ga", "Ga", "Ga"], "cartesian_positions_angstrom": [[0.851, 1.02, -18.734], [-1.351, 5.978, -18.292], [2.855, 6.025, -18.226], [-1.149, 2.851, -17.493], [0.759, 8.03, -17.366], [4.997, 4.983, -17.469], [2.902, 2.89, -17.305], [0.729, 5.05, -17.214], [-3.316, 4.95, -17.057], [0.784, 0.948, -16.289], [-3.211, 2.74, -15.718], [-1.242, 7.867, -15.417], [0.889, 3.224, -15.328], [4.826, 5.495, -14.462], [1.569, 5.816, -14.427], [-1.544, 5.071, -14.396], [-4.736, 4.701, -14.088], [2.994, 2.643, -13.405], [-3.134, 5.664, -13.206], [3.184, 5.552, -13.187], [-2.922, 2.523, -13.163], [-0.176, 7.668, -13.16], [-0.028, 5.715, -13.135], [-0.232, 2.571, -13.138], [0.042, 0.604, -13.088], [3.138, 3.19, -11.409], [-3.13, 5.124, -11.363], [-3.145, 3.208, -11.365], [3.15, 5.082, -11.35], [0.008, 5.114, -11.344], [-0.015, 8.317, -11.354], [0.007, 3.218, -11.342], [-0.007, 10.216, -11.304], [1.582, 5.673, -10.451], [-1.571, 5.675, -10.441], [1.572, 7.628, -10.454], [-4.705, 5.669, -10.434], [4.706, 5.681, -10.43], [1.582, 2.532, -10.44], [-1.601, 7.634, -10.436], [-1.574, 2.543, -10.408], [1.575, 5.101, -8.62], [1.572, 8.301, -8.647], [-1.572, 5.104, -8.612], [1.573, 3.206, -8.641], [-4.712, 5.097, -8.612], [-1.577, 8.304, -8.638], [4.714, 5.1, -8.607], [-1.575, 3.212, -8.621], [0.002, 5.678, -7.724], [0.001, 0.578, -7.722], [3.143, 5.678, -7.718], [-3.144, 5.678, -7.717], [0.0, 7.642, -7.719], [0.004, 2.543, -7.712], [-3.148, 7.642, -7.712], [3.14, 7.641, -7.711], [0.001, 5.107, -5.897], [0.0, 3.212, -5.908], [-3.144, 5.106, -5.894], [-3.147, 3.212, -5.907], [3.145, 5.106, -5.894], [3.145, 3.212, -5.908], [0.001, 0.008, -5.896], [-0.0, 8.308, -5.912], [-1.573, 2.55, -4.994], [4.718, 5.681, -4.994], [1.573, 7.647, -4.994], [1.573, 5.681, -4.994], [1.573, 2.55, -4.994], [-4.718, 5.681, -4.994], [-1.573, 7.647, -4.994], [-1.573, 5.681, -4.994], [1.573, 5.109, -3.178], [1.573, 3.217, -3.178], [-1.573, 5.109, -3.178], [-1.573, 3.217, -3.178], [4.718, 5.109, -3.178], [-1.573, 8.314, -3.178], [-4.718, 5.109, -3.178], [1.573, 8.314, -3.178], [0.0, 2.55, -2.27], [0.0, 0.584, -2.27], [-3.145, 2.55, -2.27], [3.145, 5.681, -2.27], [3.145, 2.55, -2.27], [-3.145, 5.681, -2.27], [0.0, 7.647, -2.27], [0.0, 5.681, -2.27], [3.145, 5.109, -0.454], [3.145, 3.217, -0.454], [0.0, 5.109, -0.454], [0.0, 3.217, -0.454], [0.0, 0.012, -0.454], [0.0, 8.314, -0.454], [-3.145, 5.109, -0.454], [-3.145, 3.217, -0.454], [1.573, 2.55, 0.454], [-4.718, 5.681, 0.454], [-1.573, 2.55, 0.454], [4.718, 5.681, 0.454], [-1.573, 7.647, 0.454], [-1.573, 5.681, 0.454], [1.573, 7.647, 0.454], [1.573, 5.681, 0.454], [4.718, 5.109, 2.27], [-1.573, 8.314, 2.27], [1.573, 5.109, 2.27], [1.573, 3.217, 2.27], [-4.718, 5.109, 2.27], [1.573, 8.314, 2.27], [-1.573, 5.109, 2.27], [-1.573, 3.217, 2.27], [3.145, 2.55, 3.178], [-3.145, 5.681, 3.178], [0.0, 2.55, 3.178], [0.0, 0.584, 3.178], [0.0, 7.647, 3.178], [0.0, 5.681, 3.178], [-3.145, 2.55, 3.178], [3.145, 5.681, 3.178], [0.0, 0.012, 4.994], [0.0, 8.314, 4.994], [3.145, 5.109, 4.994], [3.145, 3.217, 4.994], [-3.145, 5.109, 4.994], [-3.145, 3.217, 4.994], [0.0, 5.109, 4.994], [0.0, 3.217, 4.994], [-1.575, 7.646, 5.894], [-1.573, 5.682, 5.914], [1.572, 2.559, 5.903], [-4.714, 5.691, 5.889], [1.576, 7.646, 5.894], [1.572, 5.682, 5.914], [-1.572, 2.559, 5.903], [4.713, 5.691, 5.889], [4.707, 5.112, 7.676], [-4.706, 5.112, 7.676], [1.577, 5.11, 7.723], [-1.575, 5.11, 7.723], [1.578, 8.312, 7.726], [-1.578, 8.312, 7.726], [1.574, 3.219, 7.741], [-1.573, 3.219, 7.742], [0.0, 0.61, 8.53], [0.0, 7.623, 8.596], [3.16, 5.684, 8.629], [-3.16, 5.684, 8.629], [0.0, 5.67, 8.642], [-3.146, 7.647, 8.637], [3.147, 7.647, 8.637], [0.001, 2.573, 8.646], [0.001, 10.2, 10.26], [3.208, 5.116, 10.43], [0.001, 8.312, 10.418], [-3.205, 5.117, 10.431], [0.002, 5.12, 10.46], [3.15, 3.22, 10.488], [-3.149, 3.221, 10.488], [0.001, 3.235, 10.523], [-4.817, 5.684, 11.309], [4.817, 5.684, 11.31], [-1.607, 5.701, 11.314], [1.609, 5.701, 11.314], [-1.542, 7.696, 11.397], [1.545, 7.697, 11.397], [1.587, 2.55, 11.422], [-1.586, 2.55, 11.421], [0.003, 0.352, 12.942], [2.015, 5.456, 13.306], [-1.999, 5.453, 13.309], [-1.747, 8.256, 13.844], [1.765, 8.252, 13.847], [1.898, 2.576, 14.098], [-1.862, 2.582, 14.096], [-4.23, 5.321, 15.239], [4.245, 5.325, 15.238], [0.008, 5.559, 15.308], [0.004, 9.137, 15.987], [2.026, 4.189, 16.152], [-2.012, 4.189, 16.152], [0.009, 1.996, 16.255], [-2.203, 7.048, 16.317], [2.219, 7.048, 16.32], [0.009, 4.836, 18.205], [-4.198, 4.815, 18.157], [4.212, 4.819, 18.156], [-2.066, 2.692, 18.243], [0.008, 7.773, 18.16], [2.086, 2.693, 18.246], [-2.084, 6.699, 19.154], [0.01, 1.564, 19.145], [2.105, 6.707, 19.159], [-2.096, 4.389, 20.272], [0.003, 9.463, 20.271], [2.11, 4.399, 20.272], [-2.086, 8.399, 21.196], [0.007, 3.314, 21.182], [2.092, 8.416, 21.205], [-4.185, 6.236, 21.253], [4.202, 6.235, 21.267], [0.001, 6.256, 21.245], [-2.155, 3.954, 23.163], [0.006, 8.999, 23.25], [2.155, 3.949, 23.149], [2.15, 6.851, 23.232], [-2.137, 6.84, 23.233], [0.023, 1.689, 23.171], [-4.218, 5.799, 24.3], [4.222, 5.73, 24.206], [0.035, 5.915, 24.168]]}, "structure_relaxed_in_r2scan": {"lattice_angstrom": [[6.291, 5.098, 0.0], [-6.291, 5.098, 0.0], [-0.833, 2.506, 43.68]], "species": ["Ga", "Ga", "Ga", "Sc", "Sc", "Ga", "Sc", "Ga", "Ga", "Ga", "Ga", "Ga", "Ga", "Sc", "Sc", "Sc", "Sc", "Sc", "N", "N", "Ga", "Ga", "N", "Ga", "N", "N", "Al", "N", "Al", "Al", "N", "N", "Al", "N", "N", "Ga", "N", "N", "Ga", "Ga", "Ga", "Al", "N", "Al", "N", "Al", "N", "Al", "N", "N", "N", "N", "N", "Ga", "Ga", "Ga", "Ga", "Al", "N", "Al", "N", "Al", "N", "Al", "N", "Ga", "N", "Ga", "N", "Ga", "N", "Ga", "N", "Al", "N", "Al", "N", "Al", "N", "Al", "N", "Ga", "N", "Ga", "N", "Ga", "N", "Ga", "N", "Al", "N", "Al", "N", "Al", "N", "Al", "N", "Ga", "N", "Ga", "N", "Ga", "N", "Ga", "N", "Al", "N", "Al", "N", "Al", "N", "Al", "N", "Ga", "N", "Ga", "N", "Ga", "N", "Ga", "N", "Al", "N", "Al", "N", "Al", "N", "Al", "N", "Ga", "N", "Ga", "N", "Ga", "N", "Ga", "N", "Al", "Al", "Al", "Al", "N", "N", "N", "N", "N", "Ga", "N", "N", "N", "Ga", "Ga", "Ga", "Al", "Al", "N", "Al", "Al", "N", "N", "N", "N", "N", "N", "N", "Ga", "Ga", "Ga", "Ga", "Sc", "Sc", "Sc", "Ga", "Ga", "Ga", "Ga", "Ga", "Ga", "Ga", "Ga", "Ga", "Ga", "Sc", "Sc", "Sc", "Sc", "Sc", "Sc", "Ga", "Ga", "Ga", "Ga", "Ga", "Ga", "Ga", "Ga", "Ga", "Ga", "Ga", "Ga", "Sc", "Sc", "Sc", "Sc", "Sc", "Sc", "Ga", "Ga", "Ga", "Ga", "Ga", "Ga"], "cartesian_positions_angstrom": [[0.892, 0.999, -18.712], [-1.354, 5.932, -18.323], [2.91, 6.01, -18.217], [-1.109, 2.879, -17.52], [0.741, 8.016, -17.346], [5.034, 4.983, -17.498], [2.941, 2.887, -17.281], [0.775, 5.012, -17.309], [-3.346, 4.946, -17.11], [0.762, 0.981, -16.265], [-3.193, 2.784, -15.748], [-1.203, 7.901, -15.356], [0.877, 3.264, -15.337], [4.822, 5.545, -14.452], [1.565, 5.876, -14.445], [-1.546, 5.08, -14.385], [-4.748, 4.697, -14.116], [2.975, 2.611, -13.411], [-3.146, 5.662, -13.188], [3.171, 5.62, -13.181], [-2.933, 2.571, -13.158], [-0.142, 7.675, -13.143], [-0.02, 5.717, -13.122], [-0.218, 2.593, -13.15], [0.042, 0.613, -13.078], [3.135, 3.203, -11.41], [-3.133, 5.127, -11.36], [-3.141, 3.222, -11.333], [3.147, 5.096, -11.37], [0.006, 5.118, -11.347], [-0.018, 8.327, -11.324], [0.003, 3.224, -11.328], [-0.01, 10.223, -11.309], [1.581, 5.681, -10.441], [-1.572, 5.688, -10.43], [1.571, 7.636, -10.457], [-4.707, 5.682, -10.422], [4.702, 5.689, -10.422], [1.582, 2.541, -10.452], [-1.604, 7.642, -10.448], [-1.574, 2.55, -10.413], [1.575, 5.108, -8.629], [1.572, 8.306, -8.632], [-1.573, 5.111, -8.62], [1.575, 3.211, -8.632], [-4.713, 5.103, -8.618], [-1.582, 8.309, -8.628], [4.71, 5.106, -8.617], [-1.572, 3.217, -8.607], [0.002, 5.682, -7.717], [-0.001, 0.582, -7.715], [3.142, 5.682, -7.71], [-3.145, 5.682, -7.708], [-0.002, 7.644, -7.725], [0.005, 2.546, -7.717], [-3.149, 7.643, -7.716], [3.14, 7.644, -7.714], [0.001, 5.108, -5.903], [0.002, 3.212, -5.901], [-3.145, 5.106, -5.898], [-3.146, 3.212, -5.899], [3.144, 5.107, -5.899], [3.145, 3.212, -5.901], [-0.0, 0.008, -5.901], [-0.001, 8.308, -5.905], [-1.573, 2.55, -4.994], [4.718, 5.681, -4.994], [1.573, 7.647, -4.994], [1.573, 5.681, -4.994], [1.573, 2.55, -4.994], [-4.718, 5.681, -4.994], [-1.573, 7.647, -4.994], [-1.573, 5.681, -4.994], [1.573, 5.109, -3.178], [1.573, 3.217, -3.178], [-1.573, 5.109, -3.178], [-1.573, 3.217, -3.178], [4.718, 5.109, -3.178], [-1.573, 8.314, -3.178], [-4.718, 5.109, -3.178], [1.573, 8.314, -3.178], [0.0, 2.55, -2.27], [0.0, 0.584, -2.27], [-3.145, 2.55, -2.27], [3.145, 5.681, -2.27], [3.145, 2.55, -2.27], [-3.145, 5.681, -2.27], [0.0, 7.647, -2.27], [0.0, 5.681, -2.27], [3.145, 5.109, -0.454], [3.145, 3.217, -0.454], [0.0, 5.109, -0.454], [0.0, 3.217, -0.454], [0.0, 0.012, -0.454], [0.0, 8.314, -0.454], [-3.145, 5.109, -0.454], [-3.145, 3.217, -0.454], [1.573, 2.55, 0.454], [-4.718, 5.681, 0.454], [-1.573, 2.55, 0.454], [4.718, 5.681, 0.454], [-1.573, 7.647, 0.454], [-1.573, 5.681, 0.454], [1.573, 7.647, 0.454], [1.573, 5.681, 0.454], [4.718, 5.109, 2.27], [-1.573, 8.314, 2.27], [1.573, 5.109, 2.27], [1.573, 3.217, 2.27], [-4.718, 5.109, 2.27], [1.573, 8.314, 2.27], [-1.573, 5.109, 2.27], [-1.573, 3.217, 2.27], [3.145, 2.55, 3.178], [-3.145, 5.681, 3.178], [0.0, 2.55, 3.178], [0.0, 0.584, 3.178], [0.0, 7.647, 3.178], [0.0, 5.681, 3.178], [-3.145, 2.55, 3.178], [3.145, 5.681, 3.178], [0.0, 0.012, 4.994], [0.0, 8.314, 4.994], [3.145, 5.109, 4.994], [3.145, 3.217, 4.994], [-3.145, 5.109, 4.994], [-3.145, 3.217, 4.994], [0.0, 5.109, 4.994], [0.0, 3.217, 4.994], [-1.575, 7.644, 5.903], [-1.572, 5.682, 5.904], [1.571, 2.557, 5.913], [-4.714, 5.691, 5.88], [1.575, 7.644, 5.903], [1.572, 5.682, 5.905], [-1.571, 2.557, 5.913], [4.714, 5.691, 5.88], [4.708, 5.113, 7.679], [-4.707, 5.113, 7.679], [1.574, 5.111, 7.728], [-1.574, 5.111, 7.728], [1.577, 8.312, 7.72], [-1.576, 8.312, 7.72], [1.572, 3.218, 7.738], [-1.572, 3.218, 7.737], [0.0, 0.615, 8.518], [0.0, 7.624, 8.614], [3.158, 5.69, 8.609], [-3.157, 5.69, 8.609], [0.0, 5.674, 8.634], [-3.145, 7.651, 8.651], [3.146, 7.651, 8.651], [0.0, 2.578, 8.671], [0.0, 10.203, 10.261], [3.208, 5.124, 10.427], [0.001, 8.314, 10.417], [-3.207, 5.124, 10.427], [0.0, 5.129, 10.48], [3.15, 3.227, 10.474], [-3.149, 3.228, 10.473], [0.001, 3.242, 10.523], [-4.814, 5.695, 11.277], [4.815, 5.695, 11.278], [-1.618, 5.71, 11.3], [1.619, 5.71, 11.299], [-1.55, 7.71, 11.414], [1.552, 7.71, 11.414], [1.592, 2.56, 11.451], [-1.591, 2.561, 11.45], [0.003, 0.351, 12.937], [2.058, 5.441, 13.289], [-2.054, 5.436, 13.291], [-1.641, 8.211, 13.858], [1.654, 8.214, 13.857], [1.854, 2.571, 14.068], [-1.854, 2.568, 14.07], [-4.24, 5.287, 15.225], [4.244, 5.29, 15.22], [0.004, 5.688, 15.197], [-0.001, 9.149, 15.975], [1.984, 4.214, 16.091], [-1.975, 4.217, 16.096], [0.001, 1.993, 16.265], [-2.244, 7.064, 16.324], [2.258, 7.071, 16.324], [0.007, 4.877, 18.162], [-4.192, 4.836, 18.154], [4.197, 4.835, 18.148], [-2.057, 2.706, 18.232], [0.004, 7.792, 18.131], [2.065, 2.705, 18.224], [-2.102, 6.715, 19.145], [0.006, 1.57, 19.152], [2.108, 6.724, 19.144], [-2.091, 4.387, 20.265], [0.006, 9.459, 20.273], [2.107, 4.4, 20.254], [-2.088, 8.4, 21.188], [0.01, 3.328, 21.189], [2.098, 8.419, 21.217], [-4.188, 6.224, 21.264], [4.209, 6.223, 21.28], [0.009, 6.243, 21.258], [-2.139, 3.93, 23.173], [-0.007, 8.968, 23.241], [2.161, 3.932, 23.142], [2.17, 6.837, 23.249], [-2.141, 6.814, 23.239], [0.018, 1.68, 23.206], [-4.221, 5.735, 24.262], [4.225, 5.68, 24.202], [0.051, 5.872, 24.146]]}}, {"contact_face": "(011)", "contact_strains_percent": [2.6, -0.7], "area_angstrom2": 64.1, "formula": "Al36Ga77N77Sc21", "electron_barrier_eV": 1.68, "hole_barrier_eV": 2.5, "interface_energy_J_per_m2": 0.75, "rough_electron_barrier_at_the_opposite_face_eV": 1.84, "k_mesh": [4, 4, 1], "largest_force_eV_per_angstrom": 0.076, "relaxation_settled": true, "thickest_mixed_layer_angstrom": 0.2, "contact_atoms": 58, "contact_atoms_over_3.6_angstrom_from_the_semiconductors": 40, "structure_from_the_learned_potential": {"lattice_angstrom": [[6.291, 5.098, 0.0], [-6.291, 5.098, 0.0], [1.193, 2.829, 42.78]], "species": ["Ga", "Ga", "Ga", "Ga", "Ga", "Ga", "Sc", "Sc", "Sc", "Ga", "Sc", "N", "Sc", "Sc", "Ga", "Ga", "Ga", "Ga", "Ga", "N", "N", "N", "N", "N", "N", "N", "N", "Al", "Al", "Al", "Al", "Ga", "Ga", "Ga", "Ga", "N", "N", "N", "N", "N", "N", "N", "N", "Al", "Al", "Al", "Al", "N", "N", "N", "N", "Ga", "Ga", "Ga", "Ga", "Al", "N", "Al", "N", "Al", "N", "Al", "N", "Ga", "N", "Ga", "N", "Ga", "N", "Ga", "N", "Al", "N", "Al", "N", "Al", "N", "Al", "N", "Ga", "N", "Ga", "N", "Ga", "N", "Ga", "N", "Al", "N", "Al", "N", "Al", "N", "Al", "N", "Ga", "N", "Ga", "N", "Ga", "N", "Ga", "N", "Al", "N", "Al", "N", "Al", "N", "Al", "N", "Ga", "N", "Ga", "N", "Ga", "N", "Ga", "N", "Al", "N", "Al", "N", "Al", "N", "Al", "N", "Ga", "N", "Ga", "N", "Ga", "N", "Ga", "N", "Al", "Al", "Al", "Al", "N", "N", "N", "N", "N", "Ga", "N", "N", "N", "Ga", "Ga", "Ga", "Al", "N", "Al", "Al", "Al", "N", "N", "N", "N", "N", "N", "N", "Ga", "Ga", "Ga", "Ga", "Sc", "Sc", "Sc", "Ga", "Ga", "Ga", "Ga", "Ga", "Ga", "Ga", "Ga", "Ga", "Ga", "Ga", "Sc", "Sc", "Sc", "Sc", "Sc", "Sc", "Ga", "Ga", "Ga", "Ga", "Ga", "Ga", "Ga", "Ga", "Ga", "Ga", "Ga", "Ga", "Sc", "Sc", "Sc", "Sc", "Sc", "Sc", "Ga", "Ga", "Ga", "Ga", "Ga", "Ga"], "cartesian_positions_angstrom": [[-5.357, 4.814, -17.498], [2.982, 4.838, -17.454], [-1.276, 4.482, -17.212], [5.131, 5.83, -16.692], [-3.271, 5.922, -16.631], [0.76, 5.789, -16.565], [-1.227, 7.953, -16.482], [2.454, 7.959, -16.111], [1.377, 3.071, -15.961], [-1.289, 2.726, -15.2], [-1.498, 5.333, -14.324], [1.576, 8.263, -14.282], [-4.777, 5.254, -14.245], [4.561, 5.108, -14.092], [1.523, 5.08, -14.047], [-3.157, 7.672, -13.341], [-0.042, 7.698, -13.283], [3.11, 7.686, -13.201], [0.228, 2.551, -13.199], [-3.116, 5.706, -13.121], [0.02, 5.76, -13.046], [-0.086, 0.604, -13.048], [3.01, 5.768, -13.022], [3.152, 3.209, -11.44], [-0.004, 8.309, -11.417], [-3.136, 3.232, -11.4], [0.019, 3.221, -11.402], [-3.138, 5.13, -11.332], [-0.0, 5.123, -11.292], [-0.013, 10.197, -11.286], [3.113, 5.102, -11.267], [-1.573, 7.64, -10.477], [-1.566, 2.542, -10.469], [1.566, 7.641, -10.464], [1.591, 2.54, -10.455], [-4.717, 5.68, -10.426], [-1.577, 5.681, -10.416], [4.701, 5.679, -10.408], [1.56, 5.681, -10.383], [-1.575, 8.305, -8.659], [-1.569, 3.208, -8.657], [1.573, 8.308, -8.654], [1.577, 3.207, -8.647], [-4.715, 5.104, -8.607], [-1.574, 5.104, -8.604], [4.713, 5.102, -8.596], [1.568, 5.103, -8.584], [0.0, 0.579, -7.714], [-3.146, 5.677, -7.711], [-0.006, 5.679, -7.704], [3.144, 5.679, -7.702], [-0.001, 7.644, -7.726], [3.147, 7.644, -7.726], [-0.0, 2.543, -7.724], [-3.141, 7.641, -7.722], [-0.001, 5.105, -5.89], [0.0, 3.21, -5.914], [-3.145, 5.105, -5.893], [-3.145, 3.21, -5.914], [3.146, 5.105, -5.889], [3.146, 3.21, -5.912], [0.001, 0.008, -5.894], [-0.001, 8.308, -5.915], [-1.573, 2.55, -4.994], [4.718, 5.681, -4.994], [1.573, 7.647, -4.994], [1.573, 5.681, -4.994], [1.573, 2.55, -4.994], [-4.718, 5.681, -4.994], [-1.573, 7.647, -4.994], [-1.573, 5.681, -4.994], [1.573, 5.109, -3.178], [1.573, 3.217, -3.178], [-1.573, 5.109, -3.178], [-1.573, 3.217, -3.178], [4.718, 5.109, -3.178], [-1.573, 8.314, -3.178], [-4.718, 5.109, -3.178], [1.573, 8.314, -3.178], [0.0, 2.55, -2.27], [0.0, 0.584, -2.27], [-3.145, 2.55, -2.27], [3.145, 5.681, -2.27], [3.145, 2.55, -2.27], [-3.145, 5.681, -2.27], [0.0, 7.647, -2.27], [0.0, 5.681, -2.27], [3.145, 5.109, -0.454], [3.145, 3.217, -0.454], [0.0, 5.109, -0.454], [0.0, 3.217, -0.454], [0.0, 0.012, -0.454], [0.0, 8.314, -0.454], [-3.145, 5.109, -0.454], [-3.145, 3.217, -0.454], [1.573, 2.55, 0.454], [-4.718, 5.681, 0.454], [-1.573, 2.55, 0.454], [4.718, 5.681, 0.454], [-1.573, 7.647, 0.454], [-1.573, 5.681, 0.454], [1.573, 7.647, 0.454], [1.573, 5.681, 0.454], [4.718, 5.109, 2.27], [-1.573, 8.314, 2.27], [1.573, 5.109, 2.27], [1.573, 3.217, 2.27], [-4.718, 5.109, 2.27], [1.573, 8.314, 2.27], [-1.573, 5.109, 2.27], [-1.573, 3.217, 2.27], [3.145, 2.55, 3.178], [-3.145, 5.681, 3.178], [0.0, 2.55, 3.178], [0.0, 0.584, 3.178], [0.0, 7.647, 3.178], [0.0, 5.681, 3.178], [-3.145, 2.55, 3.178], [3.145, 5.681, 3.178], [0.0, 0.012, 4.994], [0.0, 8.314, 4.994], [3.145, 5.109, 4.994], [3.145, 3.217, 4.994], [-3.145, 5.109, 4.994], [-3.145, 3.217, 4.994], [0.0, 5.109, 4.994], [0.0, 3.217, 4.994], [-1.576, 7.646, 5.894], [-1.574, 5.683, 5.915], [1.574, 2.556, 5.897], [-4.714, 5.689, 5.892], [1.576, 7.646, 5.893], [1.573, 5.683, 5.915], [-1.574, 2.556, 5.897], [4.713, 5.688, 5.893], [-4.706, 5.11, 7.68], [4.707, 5.11, 7.681], [-1.578, 5.109, 7.722], [1.579, 5.109, 7.723], [-1.581, 3.218, 7.732], [1.582, 3.218, 7.733], [1.579, 8.311, 7.731], [-1.578, 8.311, 7.732], [0.0, 0.602, 8.54], [0.001, 7.621, 8.589], [-0.0, 5.675, 8.639], [-3.16, 5.68, 8.638], [3.16, 5.68, 8.64], [0.0, 2.568, 8.616], [3.149, 7.643, 8.636], [-3.148, 7.644, 8.637], [0.002, 10.189, 10.274], [0.003, 8.306, 10.43], [-3.207, 5.117, 10.444], [3.208, 5.117, 10.448], [-0.0, 5.127, 10.457], [0.001, 3.246, 10.449], [-3.14, 3.221, 10.5], [3.143, 3.221, 10.503], [4.821, 5.668, 11.319], [-1.618, 5.712, 11.318], [1.615, 5.713, 11.32], [-4.819, 5.667, 11.322], [1.564, 7.681, 11.372], [-1.559, 7.681, 11.372], [1.546, 2.558, 11.391], [-1.545, 2.559, 11.392], [-0.007, 0.505, 12.963], [-1.99, 5.585, 13.341], [1.959, 5.584, 13.347], [-0.024, 7.709, 13.785], [1.44, 2.872, 13.932], [-1.447, 2.881, 13.93], [-4.01, 3.488, 14.16], [3.978, 3.503, 14.178], [-4.222, 5.839, 15.333], [4.201, 5.854, 15.333], [-0.014, 5.648, 15.453], [-0.007, 1.915, 16.167], [2.062, 6.961, 16.265], [-2.088, 6.956, 16.266], [-0.014, 9.133, 16.328], [-2.187, 4.068, 16.375], [2.162, 4.076, 16.381], [-4.22, 6.325, 18.265], [-0.01, 6.332, 18.289], [4.196, 6.324, 18.264], [-2.102, 8.462, 18.342], [2.081, 8.459, 18.345], [-0.009, 3.387, 18.275], [-2.108, 4.468, 19.222], [2.089, 4.47, 19.228], [-0.011, 9.558, 19.221], [-2.095, 6.75, 20.379], [2.078, 6.748, 20.391], [-0.011, 1.662, 20.355], [-2.115, 2.729, 21.241], [2.097, 2.722, 21.242], [-0.007, 7.826, 21.318], [-0.014, 4.862, 21.278], [4.201, 4.88, 21.308], [-4.219, 4.876, 21.296], [-2.091, 7.199, 23.306], [2.06, 7.21, 23.345], [-0.012, 2.182, 23.276], [-0.026, 9.434, 23.298], [-2.143, 4.254, 23.27], [2.127, 4.256, 23.271], [-0.008, 5.311, 24.064], [4.175, 5.382, 24.2], [-4.226, 5.341, 24.183]]}, "structure_relaxed_in_r2scan": {"lattice_angstrom": [[6.291, 5.098, 0.0], [-6.291, 5.098, 0.0], [1.224, 2.76, 42.742]], "species": ["Ga", "Ga", "Ga", "Ga", "Ga", "Ga", "Sc", "Sc", "Sc", "Ga", "Sc", "N", "Sc", "Sc", "Ga", "Ga", "Ga", "Ga", "Ga", "N", "N", "N", "N", "N", "N", "N", "N", "Al", "Al", "Al", "Al", "Ga", "Ga", "Ga", "Ga", "N", "N", "N", "N", "N", "N", "N", "N", "Al", "Al", "Al", "Al", "N", "N", "N", "N", "Ga", "Ga", "Ga", "Ga", "Al", "N", "Al", "N", "Al", "N", "Al", "N", "Ga", "N", "Ga", "N", "Ga", "N", "Ga", "N", "Al", "N", "Al", "N", "Al", "N", "Al", "N", "Ga", "N", "Ga", "N", "Ga", "N", "Ga", "N", "Al", "N", "Al", "N", "Al", "N", "Al", "N", "Ga", "N", "Ga", "N", "Ga", "N", "Ga", "N", "Al", "N", "Al", "N", "Al", "N", "Al", "N", "Ga", "N", "Ga", "N", "Ga", "N", "Ga", "N", "Al", "N", "Al", "N", "Al", "N", "Al", "N", "Ga", "N", "Ga", "N", "Ga", "N", "Ga", "N", "Al", "Al", "Al", "Al", "N", "N", "N", "N", "N", "Ga", "N", "N", "N", "Ga", "Ga", "Ga", "Al", "N", "Al", "Al", "Al", "N", "N", "N", "N", "N", "N", "N", "Ga", "Ga", "Ga", "Ga", "Sc", "Sc", "Sc", "Ga", "Ga", "Ga", "Ga", "Ga", "Ga", "Ga", "Ga", "Ga", "Ga", "Ga", "Sc", "Sc", "Sc", "Sc", "Sc", "Sc", "Ga", "Ga", "Ga", "Ga", "Ga", "Ga", "Ga", "Ga", "Ga", "Ga", "Ga", "Ga", "Sc", "Sc", "Sc", "Sc", "Sc", "Sc", "Ga", "Ga", "Ga", "Ga", "Ga", "Ga"], "cartesian_positions_angstrom": [[-5.356, 4.865, -17.449], [2.999, 4.908, -17.356], [-1.29, 4.474, -17.131], [5.173, 5.896, -16.667], [-3.267, 5.936, -16.625], [0.706, 5.828, -16.542], [-1.252, 7.965, -16.411], [2.483, 7.935, -16.124], [1.418, 3.095, -15.883], [-1.268, 2.765, -15.138], [-1.485, 5.409, -14.303], [1.632, 8.267, -14.287], [-4.794, 5.248, -14.249], [4.515, 5.088, -14.1], [1.52, 5.125, -14.044], [-3.292, 7.682, -13.372], [-0.036, 7.73, -13.331], [3.168, 7.707, -13.227], [0.223, 2.512, -13.199], [-3.122, 5.707, -13.107], [0.034, 5.789, -13.014], [-0.107, 0.559, -13.04], [3.01, 5.794, -12.993], [3.146, 3.222, -11.441], [0.004, 8.311, -11.412], [-3.13, 3.238, -11.395], [0.018, 3.222, -11.39], [-3.138, 5.132, -11.336], [-0.001, 5.128, -11.291], [-0.015, 10.191, -11.286], [3.112, 5.113, -11.266], [-1.573, 7.645, -10.506], [-1.564, 2.547, -10.477], [1.57, 7.642, -10.488], [1.592, 2.549, -10.465], [-4.717, 5.689, -10.416], [-1.579, 5.689, -10.406], [4.702, 5.686, -10.394], [1.56, 5.687, -10.366], [-1.575, 8.306, -8.659], [-1.569, 3.212, -8.646], [1.575, 8.31, -8.652], [1.578, 3.21, -8.637], [-4.715, 5.107, -8.615], [-1.576, 5.109, -8.61], [4.713, 5.104, -8.601], [1.568, 5.107, -8.585], [0.001, 0.581, -7.707], [-3.146, 5.68, -7.704], [-0.007, 5.682, -7.696], [3.145, 5.682, -7.694], [-0.001, 7.645, -7.738], [3.146, 7.645, -7.733], [0.0, 2.544, -7.729], [-3.139, 7.642, -7.729], [-0.002, 5.106, -5.894], [0.0, 3.21, -5.907], [-3.146, 5.106, -5.898], [-3.145, 3.21, -5.908], [3.146, 5.105, -5.893], [3.147, 3.21, -5.906], [0.001, 0.007, -5.899], [-0.0, 8.307, -5.911], [-1.573, 2.55, -4.994], [4.718, 5.681, -4.994], [1.573, 7.647, -4.994], [1.573, 5.681, -4.994], [1.573, 2.55, -4.994], [-4.718, 5.681, -4.994], [-1.573, 7.647, -4.994], [-1.573, 5.681, -4.994], [1.573, 5.109, -3.178], [1.573, 3.217, -3.178], [-1.573, 5.109, -3.178], [-1.573, 3.217, -3.178], [4.718, 5.109, -3.178], [-1.573, 8.314, -3.178], [-4.718, 5.109, -3.178], [1.573, 8.314, -3.178], [0.0, 2.55, -2.27], [0.0, 0.584, -2.27], [-3.145, 2.55, -2.27], [3.145, 5.681, -2.27], [3.145, 2.55, -2.27], [-3.145, 5.681, -2.27], [0.0, 7.647, -2.27], [0.0, 5.681, -2.27], [3.145, 5.109, -0.454], [3.145, 3.217, -0.454], [0.0, 5.109, -0.454], [0.0, 3.217, -0.454], [0.0, 0.012, -0.454], [0.0, 8.314, -0.454], [-3.145, 5.109, -0.454], [-3.145, 3.217, -0.454], [1.573, 2.55, 0.454], [-4.718, 5.681, 0.454], [-1.573, 2.55, 0.454], [4.718, 5.681, 0.454], [-1.573, 7.647, 0.454], [-1.573, 5.681, 0.454], [1.573, 7.647, 0.454], [1.573, 5.681, 0.454], [4.718, 5.109, 2.27], [-1.573, 8.314, 2.27], [1.573, 5.109, 2.27], [1.573, 3.217, 2.27], [-4.718, 5.109, 2.27], [1.573, 8.314, 2.27], [-1.573, 5.109, 2.27], [-1.573, 3.217, 2.27], [3.145, 2.55, 3.178], [-3.145, 5.681, 3.178], [0.0, 2.55, 3.178], [0.0, 0.584, 3.178], [0.0, 7.647, 3.178], [0.0, 5.681, 3.178], [-3.145, 2.55, 3.178], [3.145, 5.681, 3.178], [0.0, 0.012, 4.994], [0.0, 8.314, 4.994], [3.145, 5.109, 4.994], [3.145, 3.217, 4.994], [-3.145, 5.109, 4.994], [-3.145, 3.217, 4.994], [0.0, 5.109, 4.994], [0.0, 3.217, 4.994], [-1.574, 7.647, 5.905], [-1.573, 5.686, 5.905], [1.574, 2.557, 5.908], [-4.714, 5.691, 5.883], [1.574, 7.647, 5.905], [1.572, 5.685, 5.905], [-1.574, 2.557, 5.908], [4.714, 5.691, 5.883], [-4.709, 5.117, 7.686], [4.707, 5.117, 7.686], [-1.575, 5.117, 7.73], [1.574, 5.117, 7.731], [-1.579, 3.224, 7.726], [1.578, 3.224, 7.727], [1.574, 8.317, 7.725], [-1.575, 8.317, 7.725], [-0.001, 0.612, 8.532], [-0.0, 7.633, 8.621], [-0.001, 5.689, 8.634], [-3.158, 5.694, 8.617], [3.157, 5.694, 8.619], [-0.001, 2.579, 8.639], [3.146, 7.654, 8.648], [-3.147, 7.655, 8.649], [-0.001, 10.202, 10.286], [-0.001, 8.317, 10.446], [-3.21, 5.133, 10.442], [3.207, 5.134, 10.446], [-0.002, 5.148, 10.483], [-0.002, 3.265, 10.45], [-3.146, 3.237, 10.474], [3.145, 3.237, 10.477], [4.816, 5.695, 11.291], [-1.629, 5.728, 11.312], [1.624, 5.731, 11.314], [-4.817, 5.695, 11.29], [1.572, 7.709, 11.413], [-1.572, 7.706, 11.412], [1.554, 2.582, 11.409], [-1.558, 2.581, 11.409], [0.001, 0.568, 12.975], [-2.082, 5.634, 13.333], [2.054, 5.638, 13.338], [-0.018, 7.598, 13.815], [1.506, 2.911, 13.898], [-1.531, 2.91, 13.898], [-4.081, 3.54, 14.122], [4.056, 3.546, 14.14], [-4.232, 5.886, 15.334], [4.211, 5.893, 15.335], [-0.014, 5.333, 15.332], [-0.009, 1.923, 16.154], [1.99, 6.905, 16.211], [-2.016, 6.904, 16.214], [-0.01, 9.122, 16.282], [-2.24, 4.037, 16.378], [2.216, 4.038, 16.375], [-4.213, 6.311, 18.248], [-0.013, 6.282, 18.229], [4.193, 6.315, 18.249], [-2.077, 8.419, 18.316], [2.054, 8.415, 18.318], [-0.014, 3.361, 18.258], [-2.129, 4.448, 19.182], [2.107, 4.446, 19.18], [-0.009, 9.579, 19.155], [-2.074, 6.724, 20.371], [2.072, 6.708, 20.393], [-0.01, 1.643, 20.369], [-2.122, 2.705, 21.242], [2.109, 2.706, 21.227], [0.001, 7.779, 21.326], [-0.006, 4.834, 21.274], [4.192, 4.874, 21.304], [-4.203, 4.87, 21.278], [-2.088, 7.195, 23.3], [2.092, 7.212, 23.364], [-0.022, 2.188, 23.269], [-0.028, 9.444, 23.246], [-2.156, 4.258, 23.285], [2.136, 4.259, 23.276], [-0.011, 5.3, 24.056], [4.188, 5.38, 24.216], [-4.248, 5.35, 24.165]]}}], "notes_on_the_results": {"notes": ["in 1 of its 2 cells the two crystals have mixed, so the interface isn't abrupt: the barrier there is that of the mixed layer found, and not of the contact's own crystal and face, and the interface energy includes the heat of that reaction, as far as this thin cell and short search let it go", "the search could add or remove atoms at the chemical potentials given, as if from a reservoir, and the interface energy includes what that gained; had the two crystals been their only source, with pure elements left over or the alloy's proportions shifted, the same cells would give 1.14 J/m², or less if those elements reacted in turn"]}, "run_times": ["structure search with the learned potential PET-MAD, 2 runs (211 to 212 atoms): 727 to 728 s each on 16 vCPUs (Intel Xeon).", "r²SCAN relaxation in our DFT code, 2 runs (211 to 212 atoms): 408 to 733 s each on 16 vCPUs (AMD EPYC, Intel Xeon).", "r²SCAN single point in our DFT code (212 atoms): 629 s on 60 vCPUs (Intel Xeon).", "r²SCAN single point in our DFT code (211 atoms): 377 s on 16 vCPUs (AMD EPYC)."]}